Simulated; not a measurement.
{"formula": "Bi3Sb2Te2", "space_group": "C2/m", "property": "plasma frequency and Fermi velocity", "method": {"name": "r²SCAN+rVV10", "program": "The DFT code and BoltzTraP2 26.3.1", "known_error": "In our tests on 28 metals, its plasma frequencies missed the measured ones by 13% in the median and were mostly too high, most of all in the magnets Fe and FeSn, at 1.7 and 2.6 times the measured."}, "notes": ["BoltzTraP2 interpolated the bands from 262 irreducible k-points. The sums over the Fermi surface are at 300 K, without spin–orbit coupling. The plasma frequency is Drude's, unscreened. All electrons are taken to have one mean free path λ, which isn't calculated. Correlations that make electrons heavier are left out."], "values": {"plasma_frequency_eV": 2.79, "rms_fermi_velocity_1e5_m_per_s": 6.55, "resistivity_times_mean_free_path_1e-16_ohm_m2": 43.0, "lowest_plasma_frequency_eV": 1.66, "highest_plasma_frequency_eV": 3.55, "resistivity_times_mean_free_path_along_best_axis_1e-16_ohm_m2": 29.2, "resistivity_times_mean_free_path_along_worst_axis_1e-16_ohm_m2": 103}, "structure": {"cell": {"a": 15.59, "b": 4.449, "c": 7.494, "beta": 110.45}, "sites": [["Bi", "2a", 0, 0, 0], ["Bi", "4i", 0.3013, 0, 0.334], ["Sb", "4i", 0.0805, 0, 0.4476], ["Te", "4i", 0.3555, 0, 0.9791]], "relaxed_in": "r²SCAN+rVV10", "starting_structure": "a calculated one from the Alexandria database"}, "ground_state": {"method": "r²SCAN+rVV10", "program": "dft", "energy_above_hull_meV_per_atom": 100, "magnetic_order": "none"}, "notes_on_the_results": {"notes": ["The plasma frequency is 3.55 eV at 22° from [10−1], 2.82 at 19° from [101] and 1.66 along b, with a root mean square of 2.79. On their own k-mesh, these sums have 0.24 states per eV and atom at the Fermi level.", "The resistivity times λ is 29.2 × 10⁻¹⁶ Ω m² at 23° from c, 38.8 at 15° from [101] and 103 along b, with a harmonic mean of 43.0.", "The remaining notes are on the crystal's structure and ground state.", "Spin–orbit coupling takes the ground state's density of states at the Fermi level from 0.25 to 0.42 per eV per atom."]}, "run_times": {"this_property": ["r²SCAN+rVV10 single point with band energies, 3 runs (7 atoms, 200 k-points): from 22 s (bands at 104 k-points) to 39 s (bands at 262 k-points) on 4 vCPUs, summing to 90 s.", "BoltzTraP2, band interpolation and Boltzmann transport, 2 runs (7 atoms, 4 bands): 5 s (104 irreducible k-points) and 6 s (262 irreducible k-points) on 4 vCPUs (AMD EPYC).", "Together these used 6.7 vCPU-minutes."]}}